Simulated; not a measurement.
{"formula": "Cu3Nb(PO4)4", "space_group": "Pm", "property": "surface energy and work function", "of": {"face": "(1 0 0)", "terminations": ["O, with 2 O at 0.15 Å, O at 0.51 Å and P at 0.83 Å beneath it as cut", "2 O, with O at 0.16 Å and Cu at 0.45 Å beneath it as cut"]}, "method": {"name": "r²SCAN on a slab", "program": "dft", "known_error": "In our r²SCAN tests on four faces of Fe and Ni, work functions were 0.25 to 1.0 eV too low, and Fe's mean surface energy matched measurement; other magnets' are untested."}, "notes": ["The slab was started in the crystal's magnetic order, and no other was tried at the face.", "The surface stress is rough: in our test on one face of a metal, it went from 0.8 to 1.9 N/m with the mesh and the thickness.", "The moments are sizes, for each element's outermost atoms, however deep those lie. Each is within a sphere whose radius is about 0.4 of its atom's shortest bond, so a change in that bond at the face changes the value by that alone.", "The cut breaks 1.7 Cu–O (1.89 Å) and 1.7 Nb–O (1.98 Å) bonds per nm², for the two new faces together.", "The slab's two sides differ, so its energy and stress are their means, and any pair of numbers is in the order of the terminations.", "The slab is bare and stoichiometric. A learned potential (PET-OMat) chose its cut and starting positions, from which r²SCAN relaxed it, with its middle held. A reconstruction may have been missed, and no other thickness was tried.", "The remaining notes are on the crystal's structure and ground state.", "Without a U, r²SCAN can turn an insulating oxide or halide with moments into a metal.", "r²SCAN can give a metal moments that are too large, or that the real one lacks, and can choose the wrong order."], "caution": "Some of these results are doubtful; see the notes after them.", "structure": {"cell": {"a": 5.089, "b": 6.046, "c": 9.878, "beta": 90.67}, "sites": [["Cu", "1a", 0, 0, 0], ["Cu", "1a", 0.2508, 0, 0.5017], ["Cu", "1b", 0.5049, 0.5, 0.8887], ["Nb", "1b", 0.8433, 0.5, 0.4101], ["P", "1a", 0.4479, 0, 0.8051], ["P", "1a", 0.8252, 0, 0.2937], ["P", "1b", 0.277, 0.5, 0.5952], ["P", "1b", 0.9589, 0.5, 0.0773], ["O", "1a", 0.1175, 0, 0.3247], ["O", "1a", 0.1502, 0, 0.8312], ["O", "1a", 0.4739, 0, 0.6493], ["O", "1a", 0.7639, 0, 0.1445], ["O", "1b", 0.2556, 0.5, 0.7445], ["O", "1b", 0.5606, 0.5, 0.5458], ["O", "1b", 0.6631, 0.5, 0.0623], ["O", "1b", 1.0028, 0.5, 0.2415], ["O", "2c", 0.1028, 0.2989, 0.0243], ["O", "2c", 0.115, 0.3109, 0.5226], ["O", "2c", 0.5926, 0.1991, 0.8673], ["O", "2c", 0.6933, 0.2065, 0.3639]], "relaxed_in": "r²SCAN", "starting_structure": "a calculated one from the Alexandria database", "slab": {"atoms": 72, "thickness_A": 15.3, "surface_cell": {"a": 6.05, "b": 9.88, "gamma": 90.0}}}, "values": {"mean_surface_energy_J_per_m2": 0.36, "work_function_eV": [6.5, 7.79], "mean_tensile_surface_stress_averaged_over_directions_N_per_m": 0.3, "outer_atoms_move_out_from_slab_middle_A": [{"O": -0.58}, {"O": 0.03}], "moment_within_spheres_of_topmost_atoms_μB": [{"Cu": 0.69}, {"Cu": 0.57}], "their_moment_within_spheres_in_the_crystal_μB": [{"Cu": 0.34}, {"Cu": 0.48}]}, "ground_state": {"method": "r²SCAN", "program": "dft", "energy_above_hull_meV_per_atom": 87, "magnetic_order": "ferrimagnetic", "kind_of_order_is_decided_in_this_method": false}, "notes_on_the_results": {"notes": ["Relaxing moves O atoms by up to 1.3 Å, so the values are of a face that has rearranged, and may no longer end as it was cut.", "The atoms of so soft a crystal can stay where the learned potential left them, with forces under the limit, so the outer atoms' moves are unsure.", "The remaining notes are on the crystal's structure and ground state.", "The magnetic order is undecided, since the lowest states are too close to rank with confidence."]}, "run_times": {"this_property": ["The learned potential PET-OMat, first guess at the structure, which DFT may not use (24 atoms): 10 s on 4 vCPUs (AMD EPYC).", "The learned potential PET-OMat, screening and relaxations of candidate slabs, 3 runs (at most 96 atoms): from 4.3 min (1 face) to 10 min (12 faces) on 16 vCPUs (AMD EPYC), summing to 19 min.", "r²SCAN relaxation in a fixed cell, 3 runs (spin-polarised, cell with vacuum): from 4.0 min (72 atoms, 24 k-points, 9 steps) to 4.8 min (72 atoms, 32 k-points, 7 steps) on 16 vCPUs (AMD EPYC), summing to 13 min.", "r²SCAN single point, 6 runs (spin-polarised): from 1.8 min (24 atoms, 726 k-points) to 6.8 min (72 atoms, 55 k-points, cell with vacuum) on 16 vCPUs (AMD EPYC), summing to 21 min.", "Together these used 14 vCPU-hours.", "These runs were for 3 cuts of its faces together."]}}